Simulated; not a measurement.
{"formula": "Cs2LiInBr6", "space_group": "R-3m", "property": "refractive index and optical absorption", "method": {"name": "r²SCAN+rVV10 by independent particles, moved to HSE06's gap, without excitons, local fields, phonons or spin–orbit coupling", "program": "dft", "known_error": "In our tests on 54 crystals with direct gaps over 1.2 eV, it missed the refractive index measured below the gap by 3% on average, while Abbe numbers were about a quarter too high, and absorption near the edge was often only half the measured."}, "notes": ["The onsets share the error of HSE06's gap. In our tests on 31 oxides and halides of Zn, Cd, Ga, In, Ge, Sn or Sb, HSE06's gap was nearly always narrower than the measured one, by 0.55 eV on average.", "The remaining notes are on the crystal's structure and ground state.", "The gap of a halide in r²SCAN+rVV10 is typically 25 to 35% too narrow, by our tests."], "caution": "Some of these results are doubtful; see the notes after them.", "structure": {"cell": {"a": 7.628, "c": 38.1}, "sites": [["Cs", "6c", 0, 0, 0.1249], ["Cs", "6c", 0, 0, 0.2921], ["Li", "6c", 0, 0, 0.4149], ["In", "3a", 0, 0, 0], ["In", "3b", 0, 0, 0.5], ["Br", "18h", 0.1637, 0.8363, 0.4584], ["Br", "18h", 0.1649, 0.8351, 0.0407]], "relaxed_in": "r²SCAN+rVV10", "starting_structure": "a guess, made by putting other elements into another crystal's structure, and relaxing or resizing it with learned potentials"}, "values": {"refractive_index_at_long_wavelengths": 1.85, "electronic_permittivity": 3.42, "refractive_index_at_589_nm": 1.9, "birefringence_at_long_wavelengths": 0.001, "birefringence_at_589_nm": 0.001, "abbe_number": 25, "onset_of_direct_absorption_at_1_per_μm_eV": 3.74, "onset_above_band_gap_eV": 0.32, "onset_of_direct_absorption_at_10_per_μm_eV": 4.23, "direct_absorption_at_589_nm_per_μm": 0, "efficiency_of_an_ideal_solar_cell_0.5_μm_thick_by_direct_absorption_percent": 0.5}, "ground_state": {"method": "r²SCAN+rVV10", "program": "dft", "energy_above_hull_meV_per_atom": 6, "magnetic_order": "none"}, "notes_on_the_results": {"notes": ["Every transition is moved up by 0.65 eV, which makes the least direct gap 3.42 eV, as in HSE06. That is also its band gap.", "The transition across r²SCAN+rVV10's least direct gap, at Γ, is forbidden or nearly so: its Kane energy 2|p|²/m is under 0.01 eV. The first transition at that point whose mean Kane energy is 1 eV or more lies 0.32 eV higher.", "Direct absorption that is under 1 per μm, but can still matter in a thick piece, begins at the least direct gap of 3.42 eV.", "Some polarisation reaches 1 per μm at 3.72 eV, and at 3.82 eV all of them do, a spread of 0.10 eV. By axis, it is first reached at 3.72 eV across c and 3.82 eV along c.", "Up to 10 eV, the mean ε₂, smoothed by 0.1 eV, has peaks of 1.3 at 4.6 eV and 5.2 at 8.3 eV.", "Spin–orbit coupling, which is left out, narrows the band gap by 0.06 eV, and may move the onsets by as much.", "The remaining notes are on the crystal's structure and ground state.", "The crystal lies 6 meV per atom above another structure of this formula, one from our own calculations in space group P-3m1."]}, "run_times": {"this_property": ["HSE06 single point with band energies (20 atoms, 25 k-points, bands at 3 k-points): 70 s on 16 vCPUs (Intel Xeon).", "r²SCAN+rVV10 single point with independent-particle optics (20 atoms, 32 k-points, 187 bands, k·p interpolation between the k-points): 1.9 min on 4 vCPUs (Intel Xeon).", "r²SCAN+rVV10 single point with independent-particle optics (20 atoms, 32 k-points, 1 k-point for the optics, 46 empty bands): 66 s on 4 vCPUs (Intel Xeon).", "Together these used 31 vCPU-minutes."]}}